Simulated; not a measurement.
{"formula": "AgScCr2O8·2H2O", "space_group": "P-1", "property": "band gap under pressure", "method": {"name": "r²SCAN, from cells of slightly less and more volume with the shape and atoms relaxed, at 0 K", "program": "dft", "known_error": "In our tests of r²SCAN on nine mostly stiff crystals without moments, the gap's dE/d ln V was on average 1.0 eV from the measured one and its dE/dP 7 meV per GPa, though a soft crystal's error per GPa can be many times that."}, "notes": ["The remaining notes are on the crystal's structure and ground state.", "The gap in r²SCAN is typically 20 to 30% too narrow, by our tests."], "structure": {"cell": {"a": 5.585, "b": 6.04, "c": 7.32, "alpha": 110.95, "beta": 90.16, "gamma": 117.43}, "sites": [["Ag", "1a", 0, 0, 0], ["Sc", "1b", 0, 0, 0.5], ["Cr", "2i", 0.3647, 0.7627, 0.1825], ["O", "2i", 0.1744, 0.9201, 0.2474], ["O", "2i", 0.2196, 0.4201, 0.5613], ["O", "2i", 0.2153, 0.4786, 0.2118], ["O", "2i", 0.319, 0.0367, 0.6759], ["O", "2i", 0.3883, 0.7025, 0.9539], ["H", "2i", 0.2415, 0.493, 0.459], ["H", "2i", 0.2938, 0.5633, 0.697]], "relaxed_in": "r²SCAN", "starting_structure": "a measured one from the Crystallography Open Database"}, "values": {"gap_slope_with_pressure_meV_per_GPa": -77.7, "gap_slope_with_log_volume_eV": 3.61, "least_direct_gap_slope_with_log_volume_eV": 3.9, "hydrostatic_bulk_modulus_GPa": 46.5}, "ground_state": {"method": "r²SCAN", "program": "dft", "energy_above_hull_meV_per_atom": 0, "band_gap_eV": 1.7, "magnetic_order": "none"}, "notes_on_the_results": {"notes": ["With 2% less and more volume (steps of 0.02 in ln V), and the shape and atoms relaxed, the pressure changes by +1.00 and −0.86 GPa, which is a bulk modulus of 46.5 GPa. Each 1% of volume changes a by 0.23%, b by 0.46% and c by −0.01%, and the angles too.", "The r²SCAN gap changes by −69 meV when squeezed and by +75 meV when stretched, so dE/d ln V is 3.61 eV and dE/dP is −77.7 meV per GPa.", "The least direct gap changes by −75 meV when squeezed and by +81 meV when stretched, so its dE/d ln V is 3.90 eV and its dE/dP is −83.9 meV per GPa."]}, "run_times": {"this_property": ["r²SCAN relaxation in a fixed cell, 11 runs (18 atoms, 210 k-points): from 13 s (1 step) to 42 s (6 steps) on 16 vCPUs (AMD EPYC), summing to 5.5 min.", "r²SCAN single point with band energies, 3 runs (18 atoms, 48 k-points): from 9 s (bands at 97 k-points) to 11 s (bands at 100 k-points) on 16 vCPUs (AMD EPYC), summing to 30 s.", "Together these used 96 vCPU-minutes."]}}